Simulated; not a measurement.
{"step": "SiCl2SiCl3* → SiCl3* + SiCl2*", "face": "PtSi(011)", "about": "Part of a network of reactions for the thermal atomic layer deposition of PtSi on itself. The slab was cut from the crystal at rev-vdW-DF2's lattice (a = 5.657, b = 3.626, c = 5.967 Å), and is 8.2 Å thick, with its lowest 50% of atoms held and Si outermost. In rev-vdW-DF2 it had the lowest surface energy of 37 endings of 9 low-index faces that aren't polar, each in its smallest cell, at chemical potentials midway between those of the film's equilibria with its two neighbouring solids. In rev-vdW-DF2's tests of this slab with Cl, CO and an adatom, a finer k-mesh than the energies' moved an energy of adsorption by up to 0.02 eV (1.4%), and more held layers by 0.11 eV (9.7%), where the percentages are of those energies' mean size.", "method": "Plane-wave PAW DFT in our DFT code. rev-vdW-DF2 made the structures and vibrations, from starts that learned potentials proposed, and r²SCAN+rVV10, optB88-vdW and RPBE are single points on those structures. optB88-vdW is close kin to rev-vdW-DF2, so their agreement shows little, and RPBE has no dispersion, so it binds large fragments too weakly. A star marks what is adsorbed. Each fragment is alone in its cell on a clean face, where a film that grows is crowded and rough. Energies are electronic, with no zero-point energy unless they say so. The slab is Pt48Si48, with its lowest 48 atoms held, in a cell of 1.58 nm² by 27.5 Å, with a dipole correction. Its k-mesh is 2×2 shifted for structures and 2×2 shifted for energies, which are extrapolated from a Gaussian smearing of 0.2 eV. Each energy had a search for lower electronic states. rev-vdW-DF2's also tested for a magnet, and the other methods have spin only where it found one. Wavenumbers are with the slab held still, so by the reduced mass the stretch of a bond to one of its atoms is too low, by up to about half where that atom is much the lighter. Reactants and products are each at their lowest found, and apart, from runs that aren't among those timed here. Atoms count as bonded within 1.22 times the sum of their covalent radii plus 0.1 Å, and hollows of different stacking aren't told apart.", "search": "The learned potential PET-MAD began 18 scans and 40 guesses with the bonds half made, and refined the lowest, which it also tried at 24 other places. Another learned potential climbed from 32 copies of the lowest tops. DFT tried 3 of the lowest paths, and a lower one may exist. Moves between sites and conformers are taken to be faster than the step. One calculator jumped between all these structures, which is the likely cause of any warning on its trajectory's energy.", "known_errors": ["Against 15 barriers of small molecules on Ru, Rh, Ir and NiAl, derived from measurements (three are those of functionals that match molecular beams, one of them RPBE), the mean absolute error was 0.41 eV (46% of the mean size) in rev-vdW-DF2, 0.50 (55%) in r²SCAN+rVV10, 0.35 (39%) in optB88-vdW and 0.16 (18%) in RPBE. On average rev-vdW-DF2 put the 7 from the gas 0.56 eV (77%) too low, the 5 splittings on the surface 0.29 eV (31%) too low and the 3 recombinations 0.28 eV (22%) too high. In rev-vdW-DF2, 29 differences between them of over 0.2 eV (0.87 on average) were 58% off, and 86% had the right sign. So rev-vdW-DF2 missed our pass mark (0.2 eV and 25%, with differences under 50% off and 85% right in sign). RPBE met it. Trends between faces are barely tested. No measured case had a halogen, a precursor or a large ligand, or was on Mo or a silicide.", "A random 162 steps were searched again on PET-MAD alone, about three times as hard and from another seed. In rev-vdW-DF2 its top was over 0.1 eV lower (about 14% of a typical barrier) in 24, and that much higher in 11. Only 10 of the lower ones were converged saddles that lead to the products, and those were at most 0.5 eV lower.", "As a test of the program alone, VASP made r²SCAN+rVV10 single points on the same structures for 1099 steps of smaller fragments without spin. Its barriers differed from our DFT code's by a mean 0.004 eV (0.6% of their mean size), and by at most 0.03."], "outcome": "The top is a saddle that was converged on DFT's forces, with a negative curvature along its mode. DFT relaxations from its two sides gave the structures before and after it. Those could stop at 0.05 eV/Å, so either may be a shelf and no true minimum. The saddle's mode hardly changes the reacting Si–Si distance, so it's mainly another motion, such as a turn, a slide or an approach to the slab.", "top_above_the_reactants_eV": {"rev-vdW-DF2": 0.65, "r²SCAN+rVV10": 0.82, "optB88-vdW": 0.76, "RPBE": 1.0, "range": "0.35 eV, 43% of their mean size (0.17 eV without RPBE)"}, "reaction_energy_eV": {"rev-vdW-DF2": -0.57, "r²SCAN+rVV10": -0.56, "optB88-vdW": -0.49, "RPBE": -0.35, "range": "0.22 eV, 45% of their mean size (0.08 eV without RPBE)", "signs": "agree"}, "rates": {"about": "By transition-state theory, at kT/h over the highest in free energy of the top and the two sides, with no tunnelling, diffusion or count of equivalent paths. Where two fragments meet, a constant is per site, and is to be multiplied by both coverages. The adsorbate's atoms vibrate harmonically on a rigid slab, with imaginary modes and those under 50 cm⁻¹ raised to that, which understates the entropy of what is loosely bound.", "°C": [200, 300, 400], "forward": {"rev-vdW-DF2_zero_point_change_to_the_top_eV": -0.04, "rev-vdW-DF2_prefactor_over_the_top_at_300_°C_per_s": "1.7e+12", "log10_rate_constant_per_s": {"rev-vdW-DF2": [5.6, 6.8, 7.7], "r²SCAN+rVV10": [3.9, 5.4, 6.4], "optB88-vdW": [4.5, 5.9, 6.9], "RPBE": [1.9, 3.7, 5.0], "range": [3.7, 3.1, 2.7], "range_without_RPBE": [1.7, 1.4, 1.3]}}, "backward": {"rev-vdW-DF2_zero_point_change_to_the_top_eV": -0.03, "rev-vdW-DF2_prefactor_over_the_top_at_300_°C_per_s": "2.8e+12", "log10_rate_constant_per_s": {"rev-vdW-DF2": [-0.3, 2.0, 3.6], "r²SCAN+rVV10": [-1.9, 0.6, 2.4], "optB88-vdW": [-0.6, 1.7, 3.3], "RPBE": [-1.7, 0.8, 2.5], "range": [1.6, 1.4, 1.2], "range_without_RPBE": [1.6, 1.4, 1.2]}}}, "in_rev-vdW-DF2": {"apart": {"SiCl2SiCl3*": "Si to 1 Si", "SiCl3*": "Si to 1 Si", "SiCl2*": "Si to 2 Pt and 1 Si"}, "along_the_path": {"before": {"eV_against_the_top_on_the_structures_mesh": -0.34, "parting_Si2–Si4_Å": 2.36, "bonded": "Cl to 1 Si; Si to 1 Pt"}, "top": {"eV_against_the_top_on_the_structures_mesh": 0.0, "parting_Si2–Si4_Å": 2.49, "bonded": "Cl to 1 Si; Si to 1 Pt; Si to 1 Si"}, "after": {"eV_against_the_top_on_the_structures_mesh": -1.61, "parting_Si2–Si4_Å": 5.22, "bonded": "Cl to 1 Si; Si to 3 Pt and 2 Si; Si to 1 Si"}}, "at_the_top": {"bonds_to_the_slab_Å": {"Cl1–Si(s)": [2.22], "Si2–Pt(s)": [2.38], "Si4–Si(s)": [2.66]}, "own_bonds_Å": {"Cl1–Si2": 2.52, "Si2–Cl3": 2.09, "Si2–Si4": 2.49, "Si4–Cl5": 2.08, "Si4–Cl6": 2.11, "Si4–Cl7": 2.12}, "bader_charge_e": -0.32, "bader_charges_e": {"Cl1": -0.66, "Si2": 1.25, "Cl3": -0.71, "Si4": 1.94, "Cl5": -0.72, "Cl6": -0.71, "Cl7": -0.71}, "work_function_eV": {"clean": 5.07, "with_it": 5.53}, "d_band_centre_of_the_bonded_atoms_when_clean_eV": -3.52, "largest_move_of_a_slab_atom_Å": 0.17, "wavenumbers_cm-1": "24i 23 34 62 64 73 84 96 104 124 138 152 179 192 235 271 328 423 463 492 512", "structure_Å": "Cl1 0.00 0.00 1.86; Si2 -1.30 2.12 1.48; Cl3 0.01 3.27 2.63; Si4 -3.49 2.09 2.66; Cl5 -3.78 4.09 3.17; Cl6 -5.34 1.07 2.79; Cl7 -2.61 1.23 4.39; Si(s) 0.84 -0.47 -0.14; Pt(s) -1.59 2.70 -0.81; Si(s) -3.94 2.45 0.07"}}, "notes": ["Past the top further bonds part, to give SiCl3* + SiCl* + Cl*, so the path doesn't end at the equation's products, and any backward rate follows only from detailed balance."], "run_times": ["a search for a fragment's poses with the learned potential PET-MAD (103 atoms): 582 s on 16 vCPUs (AMD EPYC).", "a search for a step's saddles with the learned potential PET-MAD (103 atoms): 1,697 s on 16 vCPUs (Intel Xeon).", "rev-vdW-DF2 search for a saddle and its ends in our DFT code, with the learned potential PET-MAD choosing the steps (103 atoms): 1,178 s on 16 vCPUs (AMD EPYC).", "rev-vdW-DF2 relaxation of a slab in our DFT code (96 atoms): 43 s on 16 vCPUs (AMD EPYC).", "rev-vdW-DF2 single point on a slab in our DFT code, with a search for lower electronic states, 3 runs (96 to 103 atoms): 36 to 480 s each on 16 vCPUs (AMD EPYC, Intel Xeon).", "r²SCAN+rVV10 single point on a slab in our DFT code, with a search for lower electronic states, 2 runs (96 to 103 atoms): 139 to 188 s each on 16 vCPUs (AMD EPYC).", "optB88-vdW single point on a slab in our DFT code, with a search for lower electronic states, 2 runs (96 to 103 atoms): 39 to 65 s each on 16 vCPUs (AMD EPYC, Intel Xeon).", "RPBE single point on a slab in our DFT code, with a search for lower electronic states, 2 runs (96 to 103 atoms): 25 to 35 s each on 16 vCPUs (AMD EPYC).", "searches for saddles and their ends with a learned potential, and not DFT (103 atoms): 23 s on one shared H100.", "rev-vdW-DF2 force constants of an adsorbate by finite differences in our DFT code, 2 runs (103 atoms): 761 to 929 s each on 16 vCPUs (Intel Xeon)."]}